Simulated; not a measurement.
{"formula": "Y6C3OS2", "space_group": "C2/m", "property": "relaxed structure and formation energy", "method": {"name": "r²SCAN", "program": "dft", "known_error": "On compounds other than oxides and halides in our tests, it missed measured formation enthalpies by 0.06 eV per atom and volumes by 1.6% on average. Its competing phases and elements may have used any of our builds. Put on one zero, their energies agreed within 0.13 meV per atom in nine of ten, but about one magnetic run in fifty ended in another state."}, "notes": ["A learned potential took the relaxation's first steps, and DFT finished it. No distortion of lower symmetry was looked for, except any that an order of spins or orbitals brings, so the crystal may be unstable against one.", "The hull is built from a list of measured and predicted phases of these elements, in the same method. Most of those were relaxed by a learned potential and then loosely by DFT, which in a few left the potential's cell as it was.", "In our tests the cohesive energies of 22 transition metals missed by 0.4 eV per atom on average, and a compound carries its elements' errors in proportion.", "A label such as Y1 counts that element's sites, in the structure's order.", "The formation energy is relative to hcp Y (ferromagnetic in r²SCAN, unlike the real metal; the moments lower that metal by about 40 meV per Y atom), graphite, O₂ molecules and orthorhombic S₈.", "Our list of phases has no other structure of this formula, so none was compared."], "caution": "Some of these results are doubtful; see the notes after them.", "structure": {"cell": {"a": 16.231, "b": 3.662, "c": 7.475, "beta": 104.62}, "sites": [["Y", "4i", 0.1558, 0, 0.1048], ["Y", "4i", 0.1683, 0, 0.5591], ["Y", "4i", 0.4929, 0, 0.7526], ["C", "2a", 0, 0, 0], ["C", "4i", 0.3364, 0, 0.6625], ["O", "2c", 0, 0, 0.5], ["S", "4i", 0.3331, 0, 0.1668]], "relaxed_in": "r²SCAN", "before_relaxation": {"source": "a calculated one from the Alexandria database", "space_group": "C2/m", "cell": {"a": 16.268, "b": 3.669, "c": 7.494, "beta": 104.65}, "sites": [["Y", "4i", 0.1562, 0, 0.1045], ["Y", "4i", 0.1685, 0, 0.5599], ["Y", "4i", 0.4929, 0, 0.7524], ["C", "2a", 0, 0, 0], ["C", "4i", 0.336, 0, 0.6628], ["O", "2c", 0, 0, 0.5], ["S", "4i", 0.3331, 0, 0.1666]]}}, "values": {"formation_energy_eV_per_atom": -1.614, "energy_above_hull_meV_per_atom": 64, "cohesive_energy_eV_per_atom": 6.31, "band_gap_eV": 0.0, "states_at_fermi_level_per_eV_per_atom": 0.014, "unenhanced_sommerfeld_coefficient_mJ_per_K2_per_mol_of_atoms": 0.03, "density_g_per_cm3": 5.02, "volume_Å3_per_atom": 17.91, "magnetic_order": "none", "dimensions_of_bonding": 3, "is_polar": false, "nearest_neighbours_Å": {"Y–C": 2.45, "Y–O": 2.65, "Y–S": 2.74}, "neighbours": {"Y1": "3 C (1 at 2.45 and 2 at 2.51 Å), 3 S (2 at 2.77 and 1 at 2.80 Å) and 3 Y (1 at 3.35 and 2 at 3.41 Å) [YC₃S₃ octahedron, angles 82 to 95°]", "Y2": "3 C (2 at 2.46 and 1 at 2.64 Å), 1 O at 2.65 Å, 2 S at 2.75 Å and 1 Y at 3.35 Å [YC₃OS₂ octahedron, angles 83 to 96°]", "Y3": "3 C (1 at 2.46 and 2 at 2.58 Å), 2 O at 2.65 Å and 1 S at 2.74 Å [YC₃O₂S octahedron, angles 86 to 93°]", "C1": "6 Y (2 at 2.45 and 4 at 2.58 Å)", "C2": "6 Y (3 at 2.46, 2 at 2.51 and 1 at 2.64 Å)", "O": "6 Y at 2.65 Å", "S": "6 Y at 2.74 to 2.80 Å"}, "lowest_mixture_of_other_formulas": [{"formula": "Y2CS", "space_group": "R-3m", "share_of_atoms": 0.667, "formation_energy_eV_per_atom": -1.54, "structure_is_from": "Alexandria"}, {"formula": "Y2CO", "space_group": "C2/c", "share_of_atoms": 0.333, "formation_energy_eV_per_atom": -1.955, "structure_is_from": "Alexandria"}], "energy_above_that_mixture_meV_per_atom": 64}, "notes_on_the_results": {"notes": ["The states at the Fermi level are averaged over about 0.1 eV. The mesh of k-points doesn't resolve so few, so they and the Sommerfeld coefficient are only rough.", "Through its 3 C and 3 S, Y1 shares edges with 12 Y, and corners with 6 Y (Y–C/S–Y 177 to 180°). Through its 3 C, 1 O and 2 S, Y2 shares edges with 12 Y, and corners with 6 Y (Y–C/O/S–Y 177 to 180°). Through its 3 C, 2 O and 1 S, Y3 shares edges with 12 Y, and corners with 6 Y (Y–C/O/S–Y 177 to 180°).", "No lower state came from starting with parallel spins.", "Any gap is under 0.05 eV, as the valence and conduction bands touch or nearly do. They are at most 0.02 eV apart.", "Its bands, in r²SCAN, touch or overlap only slightly, and that functional can close a real gap."]}, "run_times": {"relaxation_and_ground_state": ["The learned potential PET-MAD, first guess at the structure, which DFT may not use (12 atoms): 10 s on 4 vCPUs (Intel Xeon).", "r²SCAN single point, 2 runs (12 atoms): 10 s (160 k-points, light settings) and 11 s (60 k-points, spin-polarised) on 4 vCPUs (AMD EPYC).", "r²SCAN single point, 3 runs (12 atoms): from 8 s (160 k-points, spin-polarised, light settings) to 10 s (441 k-points) on 16 vCPUs (AMD EPYC), summing to 27 s.", "r²SCAN relaxation (12 atoms, 200 k-points, 5 steps): 13 s on 16 vCPUs (AMD EPYC).", "r²SCAN single point with band energies (12 atoms, 120 k-points, bands at 179 k-points): 10 s on 16 vCPUs (AMD EPYC).", "r²SCAN single point with band energies (12 atoms, 120 k-points, bands at 43 k-points): 21 s on 4 vCPUs (AMD EPYC).", "Together these used 17 vCPU-minutes."]}}